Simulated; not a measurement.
{"subject": "Diffusion of one Mo adatom on Pt(111) with a quarter monolayer of N", "series": ["Adatoms on Pt(111) with a quarter monolayer of N, in which the adatom changes", "Mo adatoms on Pt(111), with a quarter monolayer of an adsorbate, in which the adsorbate changes"], "substrate": "The cell has Pt₆₄N₄ and one adatom, in 11.10 × 11.10 Å at 60°, and is 23.6 Å high. It was cut from the fcc crystal (a = 3.926 Å in r²SCAN+rVV10), with close-packed rows along x, and its lowest 32 atoms are held. The added element's arrangement is a chosen model, p(2×2) and begun in the fcc hollows, and wasn't compared with others, such as mixed, clustered or misfitted ones. The clean slab was relaxed in each semilocal method, also from one random shake, which found nothing lower by over 0.02 eV. No other reconstruction was tried, whatever the real face does.", "method": {"r²SCAN+rVV10": "Plane-wave PAW in the DFT code, with a cutoff of 570 eV (the middle of a smooth one), 3 × 3 k-points centred on Γ, Gaussian smearing of 0.15 eV extrapolated to zero, and a dipole correction. Spin is collinear, with a free moment. Each site and saddle is converged to 0.03 eV/Å on DFT's own forces, and each saddle's DFT curvature along its path is negative or nearly zero, unless a doubt says otherwise. Forces had an SCF tolerance of 1e-6 eV an atom, which is looser than the default. Each energy had the default, and the program's search for lower electronic states.", "PBEsol": "Converged in the same way at its own lattice constant (-0.2%), with a cutoff of 510 eV. Its points began at r²SCAN+rVV10's, and it had no search of its own for other sites or paths.", "RPBE": "Converged in the same way at its own lattice constant (+1.7%), with a cutoff of 510 eV. Its points began at r²SCAN+rVV10's, and it had no search of its own for other sites or paths.", "search": "The learned potential PET-MAD-S v1.6.0 and then PET-OMat-S v1.0.0, corrected to this case's 28 r²SCAN+rVV10 points, proposed the structures. From 11 unlike places it found 8 sites and traced 9 paths between sites. Exchange with the surface's atoms isn't covered. Every energy here is DFT's, but which sites a saddle joins, and the stability of each point in other directions, rest on that corrected potential.", "left_out": "The energies have no zero-point or thermal part, and no spin–orbit coupling. The cell is neutral, and the surface has no defects but those named."}, "known_errors": ["No measurement on a strained, capped, alloyed or partly covered metal was compared. Against 87 measured barriers on flat faces, mostly of metals, r²SCAN+rVV10's median error is 26% (0.08 eV), more often too high than too low, which misses our mark of 20%. Between cases that share an adatom or a substrate and differ by over 0.1 eV, it has the right order in 169 of 186 pairs, with a mean error of 47% of the mean difference. The measurements have errors too, and those of different laboratories sometimes differ severalfold. On the 67 that all three have, the median errors are 25% in r²SCAN+rVV10, 26% in PBEsol and 19% in RPBE.", "Against 26 measured adsorption energies of metal atoms, nearly all on metals, r²SCAN+rVV10's median error is 26% (0.53 eV; always guessing the measured median gives 15%), and it binds too strongly in 21. That misses our mark of 10%.", "A harder search from other starts, begun on another potential, was made for 24 random cases of this sort. It changed none of 31 barriers by over 0.03 eV, and 2 more had a value in only one of the searches. Rearranged structures are only met by chance, and it met one over 0.1 eV below the usual search's lowest in 1 of those cases. In one its lowest site was 1.6 eV (20%) higher.", "In 15 random cases on flat metals, two more layers with a finer k-mesh and more vacuum changed barriers by a mean of 0.01 eV (2% of their mean size) and at most 0.03 eV, and adsorption energies by a mean of 0.04 eV (1% or less of their mean size) and at most 0.14 eV. In 1 case the larger cell gave no barrier. In one more the two cells' lowest sites were unlike structures, 2.8 eV apart.", "In 11 random cases on flat metals, a wider cell changed barriers by a mean of 0.01 eV (3% of their mean size) and at most 0.07 eV, and adsorption energies by a mean of 0.04 eV (1% of their mean size) and at most 0.11 eV. In one more the two cells' lowest sites were unlike structures, 1.1 eV apart."], "meanings": "An adsorption energy is from the clean slab and the free atom, and is negative where the atom binds. A barrier for hopping is the highest saddle on the lowest route that was found from the adatom's lowest site to a copy of it, less that site's energy. A structure counts as rearranged, and not as a site, if an atom of the slab has left its place, or if the adatom lies over 2 Å below where it would touch the slab from above (by covalent radii). The capping N isn't counted in that height, so a site may lie between the caps or under them. At a site the N may have moved to the next hollow, but not off the slab.", "doubts": ["Some of these results are doubtful; see the notes after them."], "energies_eV": {"barrier for hopping, in the easiest direction": {"r²SCAN+rVV10": 0.912, "PBEsol": 0.858, "RPBE": 0.983}, "adsorption energy": {"r²SCAN+rVV10": -4.95, "PBEsol": -5.859, "RPBE": -4.813}, "adsorption energy in the rearranged structure": {"r²SCAN+rVV10": -5.231}}, "agreement_between_methods": ["The barrier for hopping spans 0.125 eV among these 3 methods, or 14% of their mean size.", "The adsorption energy spans 1.046 eV among these 3 methods, or 20% of their mean size.", "They agree on the sign of each energy that more than one of them gives."], "routes_in_r²SCAN+rVV10": {"barrier for hopping, in the easiest direction": "Routes of this height span the whole plane. On the corrected potential one of them has 8 moves, of 1.3, 0.6, 0.8, 0.4, 0.9, 0.4, 0.8 and 0.6 Å, and advances by (-2.8, 4.8) Å. At its highest saddle it is mostly the surface's atoms that move."}, "sites_and_saddles_in_r²SCAN+rVV10": {"lowest site": {"nearest_neighbours_A": "1 N at 1.69, 2 Pt at 2.48", "height_over_the_clean_slab's_outermost_atom_A": 0.87, "most_displaced_atom_of_the_slab": "N, by 1.33 Å, with its neighbours 1 Mo at 1.69 Å", "adatom's_Bader_charge_e": 1.34, "adatom's_Hirshfeld_moment_muB": 0.92, "cell's_moment_muB": 2.81, "change_in_the_work_function_eV": -0.9, "atoms_around_the_adatom_A": "Mo 0.00 0.00 0.00; N 1.47 -0.84 0.05; Pt -0.79 -1.26 -1.99; Pt 0.70 1.31 -1.99; Pt 2.09 -1.21 -1.83; Pt -2.04 1.18 -1.98; Pt -3.48 -1.21 -1.88; Pt -0.69 3.62 -1.89; Pt 3.43 1.22 -2.07; Pt 0.66 -3.58 -2.07"}, "saddle of the hop": {"energy_over_the_lowest_site_eV": 0.912, "nearest_neighbours_A": "1 N at 1.74, 1 N at 2.37, 1 Pt at 2.52, 1 Pt at 2.57, 1 Pt at 2.66", "height_over_the_clean_slab's_outermost_atom_A": 0.8, "most_displaced_atom_of_the_slab": "N, by 1.85 Å, with its neighbours 1 Mo at 1.74 Å", "adatom's_Bader_charge_e": 1.42, "adatom's_Hirshfeld_moment_muB": -0.78, "cell's_moment_muB": 1.16, "change_in_the_work_function_eV": -0.78, "adatom's_rough_share_of_the_motion_along_the_path": 0.03, "atoms_around_the_adatom_A": "Mo 0.00 0.00 0.00; N -1.49 0.90 0.07; N 2.31 0.01 -0.54; Pt 0.14 1.42 -2.08; Pt -1.32 -1.11 -1.90; Pt 1.46 -1.10 -1.93; Pt -2.57 1.33 -1.52; Pt 2.86 1.42 -1.76; Pt 0.10 -3.46 -1.83"}, "rearranged structure": {"energy_over_the_lowest_site_eV": -0.281, "nearest_neighbours_A": "1 N at 1.64", "height_over_the_clean_slab's_outermost_atom_A": 0.93, "most_displaced_atom_of_the_slab": "N, by 4.22 Å, with its neighbours 1 Mo at 1.64 Å", "adatom's_Bader_charge_e": 1.69, "adatom's_Hirshfeld_moment_muB": 0.0, "change_in_the_work_function_eV": -0.06, "atoms_around_the_adatom_A": "Mo 0.00 0.00 0.00; N -0.46 0.83 1.34; N -1.48 -0.90 -0.94; Pt 1.33 0.82 -2.02; Pt -1.48 0.84 -2.06; Pt -0.06 -1.84 -2.07; Pt 2.62 -1.70 -1.89; Pt -0.07 3.17 -2.06; Pt -2.98 -1.74 -1.94"}}, "clean_surface": {"work_function_eV": {"r²SCAN+rVV10": 5.94, "PBEsol": 5.87, "RPBE": 5.65}, "top_layer's_d_band_centre_from_the_Fermi_level_eV": {"r²SCAN+rVV10": {"Pt": -2.73}}}, "free_atom": {"moment_muB": {"r²SCAN+rVV10": 6.0, "PBEsol": 6.0, "RPBE": 6.0}}, "notes_on_the_results": {"doubts": ["The search met a structure in which the atom has gone beneath the surface, or displaced or reacted with its atoms, and which is 0.28 eV lower in r²SCAN+rVV10. So any barriers are those of a metastable adatom, and the barrier to that structure, which wasn't calculated, may be lower.", "In r²SCAN+rVV10 a path between sites that is lower than the hop leads down into a rearranged structure, on the corrected potential. It wasn't counted as a hop, so the atom may well sink or react before it hops, and no rates are given.", "For the clean slab, the program warned in r²SCAN+rVV10 that it couldn't rule out a lower magnetic state.", "For the lowest site, saddle of the hop and rearranged structure, the program warned in r²SCAN+rVV10 that it couldn't confirm the electronic state as the lowest."]}, "run_times": ["r²SCAN+rVV10 relaxation of a bulk metal in the DFT code (1 atoms): 10 s on 8 vCPUs (AMD EPYC).", "r²SCAN+rVV10 relaxation of a clean slab (68 atoms): 1,307 s on 16 vCPUs (AMD EPYC).", "search for sites and paths on the learned potential PET-MAD-S v1.6.0 (69 atoms): 645 s on 8 vCPUs (AMD EPYC).", "r²SCAN+rVV10 single points that steer the search in the DFT code, 11 runs (69 atoms): 21 to 43 s each on one H100.", "search for sites and paths on the learned potential PET-OMat-S v1.0.0, corrected to the DFT points so far, 3 runs (69 atoms): 318 to 501 s each on 8 vCPUs (AMD EPYC, Intel Xeon).", "r²SCAN+rVV10 points that settle a minimum, and its search for lower states, in the DFT code, 2 runs (69 atoms): 95 to 117 s each on one H100.", "r²SCAN+rVV10 points that settle a saddle, and its search for lower states, in the DFT code (69 atoms): 122 s on one H100.", "r²SCAN+rVV10 single point of a clean slab, with the search for lower states, in the DFT code (68 atoms): 3,372 s on 16 vCPUs (Intel Xeon).", "r²SCAN+rVV10 states of a free atom in the DFT code (1 atoms): 34 s on 8 vCPUs (AMD EPYC).", "PBEsol relaxation of a bulk metal in the DFT code (1 atoms): 7 s on 8 vCPUs (AMD EPYC).", "PBEsol relaxation of a clean slab, 2 runs (68 atoms): 58 to 460 s each on 16 vCPUs (AMD EPYC 9755, Intel Xeon).", "PBEsol single point of a clean slab, with the search for lower states, in the DFT code (68 atoms): 463 s on 16 vCPUs (Intel Xeon).", "PBEsol states of a free atom in the DFT code (1 atoms): 13 s on 8 vCPUs (AMD EPYC).", "PBEsol points that settle a minimum, and its search for lower states, in the DFT code (69 atoms): 65 s on one H100.", "PBEsol points that settle a saddle, and its search for lower states, in the DFT code (69 atoms): 47 s on one H100.", "RPBE relaxation of a bulk metal in the DFT code (1 atoms): 8 s on 8 vCPUs (AMD EPYC).", "RPBE relaxation of a clean slab, 2 runs (68 atoms): 71 to 804 s each on 16 vCPUs (AMD EPYC 9755, Intel Xeon Platinum 8488C).", "RPBE single point of a clean slab, with the search for lower states, in the DFT code (68 atoms): 430 s on 16 vCPUs (Intel Xeon).", "RPBE states of a free atom in the DFT code (1 atoms): 12 s on 8 vCPUs (AMD EPYC).", "RPBE points that settle a minimum, and its search for lower states, in the DFT code (69 atoms): 74 s on one H100.", "RPBE points that settle a saddle, and its search for lower states, in the DFT code (69 atoms): 56 s on one H100."]}